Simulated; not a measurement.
{"title": "PH₃(g) → PH₂* + H*, at the two atoms of one dimer (bare Si and bare Si) on Si₀.₇₅Ge₀.₂₅(001)-2×1", "sort": "dissociative adsorption", "process": "epitaxy on Si₀.₇₅Ge₀.₂₅ from the vapour, or its doping, pretreatment or contamination", "equation": "PH₃(g) → PH₂* + H*", "surface": "Si₀.₇₅Ge₀.₂₅(001)-2×1: rows of dimers, eight to a cell. It is clean. The site is the two atoms of one dimer (Si and Si), which are bare. In the equation, * marks a group on the surface.", "molecules": ["phosphine"], "series": [{"series": "dissociative adsorption, as the crystal changes (reaction: PH₃(g) → PH₂* + H*; face: (001)-2×1; cover of the other sites: none; site: the two atoms of one dimer)", "what_changes": "the crystal", "here": "Si₀.₇₅Ge₀.₂₅, at the two atoms of one dimer (bare Si and bare Si)"}, {"series": "dissociative adsorption, as the strain changes (reaction: PH₃(g) → PH₂* + H*; crystal: Si₀.₇₅Ge₀.₂₅; face: (001)-2×1; cover of the other sites: none; at the two atoms of one dimer (bare Si and bare Si))", "what_changes": "the strain", "here": "none"}, {"series": "dissociative adsorption, as the reaction changes (crystal: Si₀.₇₅Ge₀.₂₅; face: (001)-2×1; cover of the other sites: none; at the two atoms of one dimer (bare Si and bare Si))", "what_changes": "the reaction", "here": "PH₃(g) → PH₂* + H*"}], "method": {"slab": "The slab has 7 atomic layers, and was built at the weighted mean of the r²SCAN+rVV10 lattice constants of Si and Ge. Its atoms are in one fixed random arrangement, apart from the site's, and other arrangements would give other values. Its lowest two layers are held, as is the underside's ending of H. The top's reconstruction and cover were chosen, and weren't tested against others. For this record DFT relaxed all but the 64 held atoms of the slab's 144 (Ge₂₇Si₈₅H₃₂), in a periodic cell of 15.53 by 15.53 Å at 90° (2.41 nm²) that is 25 Å high.", "dft": "Plane-wave PAW DFT in our DFT code, with a cutoff of 510 eV (around which the plane waves fade out), the single k-point (0.25, 0.25), Gaussian smearing of 0.02 eV and a dipole correction. Each gas is one molecule in a box, at the same cutoff. Structures were converged on r²SCAN+rVV10's own forces, to 0.03 eV/Å unless a doubt says otherwise, by our optimiser, in which a learned potential only chooses the next point. Each energy is then a single point with a search for lower electronic states, magnetic ones included. The values in HSE06-D3(BJ), rev-vdW-DF2 and RPBE are such single points on r²SCAN+rVV10's structures, and not those methods' own minima or saddles. RPBE has no dispersion term, so can put a state that dispersion binds, as it does a large adsorbed molecule, far too high.", "search": "Paths were searched with the potential PET-MAD (PET-MAD-S 1.6, learned from r²SCAN without spin), with D3(BJ) added. From 2 choices of reacting atoms it relaxed 210 poses with the bonds half made, tried to climb from 20 of them to saddles, and drove the bonds from 20 other starts, and found 37 paths, repeats included. Some of those tries were on this slab with its other bare atoms of group IV capped by H, since the potential can let them catch the fragments. A saddle from there was only a first guess on the bare slab. 3 of the lowest paths were then tried in DFT. The record gives one that runs downhill from the gas if there is one, and otherwise the lowest, preferring those without side reactions. Each saddle has a negative curvature in DFT, and was followed down on both sides. A lower path, or another reaction altogether, may exist. Any barrier between the gas and the path's start wasn't searched for in DFT.", "zero_point_terms": "They are harmonic, from the vibrations of 10 atoms at and around the reacting bonds, with all the others held. Each is for r²SCAN+rVV10's own states, and needn't suit a method whose value is between others. ", "warnings": "The optimiser's points go through the program's interface for dynamics, which can warn of a trajectory's energy whenever the search jumps to an unrelated structure. A real change of electronic state at a given structure shows against its single point, and is then listed as a doubt."}, "known_errors": ["This sort of step missed our check against measurements. Against 3 measured activation energies of hydrides' and HCl's sticking on Si(001) and Ge(001), with zero-point terms added and the lowest of our mechanisms for each, r²SCAN+rVV10 was off by 0.33 eV on average (98% of their mean size), and too low in each. On the same structures the error was 0.26 eV (77%) in HSE06-D3(BJ), 0.21 eV (62%) in rev-vdW-DF2, 0.19 eV (57%) in RPBE. An apparent activation energy of sticking is only a rough measure of the saddle's energy from the gas.", "In 94 random steps of this kind, a second search with two to four times the tries found a path more than 0.1 eV lower, or one with no barrier, in 6, where barriers averaged 1.0 eV. Six slower ones hadn't ended, and neither search can find a mechanism that wasn't among its routes.", "On our structures, mostly of non-metals, VASP's single points repeated 133 of r²SCAN+rVV10's barriers to 0.008 eV on average (1% of their mean size), and 159 reaction energies to 0.012 eV (1%). A finer k-mesh moved such values by under 0.01 eV on average (under 1%), and by 0.17 eV at most.", "Energies are electronic ones, extrapolated to no smearing, with no zero-point, thermal or entropy terms and no spin–orbit coupling. They hold for this slab and coverage, and the slab's size wasn't varied for this case."], "reacting_bonds": {"site_and_mechanism": "PH₂ goes to a surface Si atom and H to the other", "bonds_to_form": ["P145–Si11", "H146–Si12"], "bonds_to_break": ["P145–H146"]}, "outcome": "One saddle was found on the path.", "values": [{"quantity": "barrier", "definition": "The energy of the saddle less that of the adsorbed complex. The path itself starts 0.18 eV above the latter, and no barrier between those two was calculated.", "eV": {"r²SCAN+rVV10": 0.87, "HSE06-D3(BJ)": 0.95, "rev-vdW-DF2": 0.85, "RPBE": 0.8}, "agreement": "The slab's 3 methods with dispersion span 0.10 eV, or 11% of r²SCAN+rVV10's value.", "zero_point_term_to_add_eV": {"r²SCAN+rVV10": -0.1}}, {"quantity": "saddle's energy from the gas", "definition": "The energy of the saddle less that of the reactants apart. It's negative where the saddle lies below the gas's level.", "eV": {"r²SCAN+rVV10": -0.54, "HSE06-D3(BJ)": -0.57, "rev-vdW-DF2": -0.38, "RPBE": 0.02}, "agreement": "The slab's 3 methods with dispersion agree on the sign, and span 0.19 eV, or 35% of r²SCAN+rVV10's value.", "zero_point_term_to_add_eV": {"r²SCAN+rVV10": 0.0}}, {"quantity": "reverse barrier", "definition": "The energy of the saddle less that of the path's end.", "eV": {"r²SCAN+rVV10": 1.8, "HSE06-D3(BJ)": 1.79, "rev-vdW-DF2": 1.7, "RPBE": 1.72}, "agreement": "The slab's 3 methods with dispersion span 0.10 eV, or 6% of r²SCAN+rVV10's value.", "zero_point_term_to_add_eV": {"r²SCAN+rVV10": -0.06}}, {"quantity": "adsorption energy", "definition": "The energy of the adsorbed complex less that of the reactants apart. It's negative where the gas binds, before it reacts. Only places near the reacting sites were searched.", "eV": {"r²SCAN+rVV10": -1.41, "HSE06-D3(BJ)": -1.52, "rev-vdW-DF2": -1.23, "RPBE": -0.79}, "agreement": "The slab's 3 methods with dispersion agree on the sign, and span 0.29 eV, or 21% of r²SCAN+rVV10's value. RPBE, without dispersion, has the same sign as r²SCAN+rVV10.", "zero_point_term_to_add_eV": {"r²SCAN+rVV10": 0.09}}, {"quantity": "reaction energy", "definition": "The energy of the path's end less that of the reactants apart. It's negative where the step releases energy. The product is the minimum in which this path ends, and may not be the lowest.", "eV": {"r²SCAN+rVV10": -2.33, "HSE06-D3(BJ)": -2.36, "rev-vdW-DF2": -2.08, "RPBE": -1.7}, "agreement": "The slab's 3 methods with dispersion agree on the sign, and span 0.28 eV, or 12% of r²SCAN+rVV10's value. RPBE, without dispersion, has the same sign as r²SCAN+rVV10.", "zero_point_term_to_add_eV": {"r²SCAN+rVV10": 0.06}}], "rate_constants": {"about": "log₁₀ of rates in s⁻¹ over one saddle at one site, by harmonic transition-state theory. Each takes its method's energies, and r²SCAN+rVV10's quantum vibrations of the atoms that the zero-point terms cover, with those under 50 cm⁻¹ raised to that. The spread is that of the methods with dispersion. It isn't the whole error, since tunnelling, other paths, anharmonic motion and the other atoms' entropy are left out. None is given where a barrier is too low for the theory, or from a molecule that the method binds by under 3kT. They haven't been checked against measurements, and aren't rates of growth or etching.", "tables": [{"of": "From the gas over the saddle. It's for a free site and an ideal gas at 1 Torr, and holds while adsorbed molecules mostly desorb again. None is given where they would mostly fill the site.", "rates": [{"celsius": 400, "log10_per_second": {"r²SCAN+rVV10": null, "HSE06-D3(BJ)": null, "rev-vdW-DF2": 4.8, "RPBE": 1.8}}, {"celsius": 600, "log10_per_second": {"r²SCAN+rVV10": null, "HSE06-D3(BJ)": null, "rev-vdW-DF2": 4.2, "RPBE": 1.9}}, {"celsius": 800, "log10_per_second": {"r²SCAN+rVV10": 4.7, "HSE06-D3(BJ)": null, "rev-vdW-DF2": 3.9, "RPBE": 2.1}}, {"celsius": 1000, "log10_per_second": {"r²SCAN+rVV10": 4.4, "HSE06-D3(BJ)": 4.5, "rev-vdW-DF2": 3.8, "RPBE": 2.2}, "spread_in_decades": 0.7}]}, {"of": "From the adsorbed complex over the saddle. The molecule can desorb instead, so this doesn't rank gases by how readily they react. ", "rates": [{"celsius": 400, "log10_per_second": {"r²SCAN+rVV10": 6.6, "HSE06-D3(BJ)": 6.0, "rev-vdW-DF2": 6.8, "RPBE": 7.1}, "spread_in_decades": 0.8}, {"celsius": 600, "log10_per_second": {"r²SCAN+rVV10": 8.0, "HSE06-D3(BJ)": 7.5, "rev-vdW-DF2": 8.1, "RPBE": 8.4}, "spread_in_decades": 0.6}, {"celsius": 800, "log10_per_second": {"r²SCAN+rVV10": 8.8, "HSE06-D3(BJ)": 8.5, "rev-vdW-DF2": 8.9, "RPBE": 9.2}, "spread_in_decades": 0.4}, {"celsius": 1000, "log10_per_second": {"r²SCAN+rVV10": 9.4, "HSE06-D3(BJ)": 9.1, "rev-vdW-DF2": 9.5, "RPBE": 9.7}, "spread_in_decades": 0.4}]}, {"of": "Backwards from the path's end over the saddle.", "rates": [{"celsius": 400, "log10_per_second": {"r²SCAN+rVV10": -0.3, "HSE06-D3(BJ)": -0.3, "rev-vdW-DF2": 0.4, "RPBE": 0.3}, "spread_in_decades": 0.7}, {"celsius": 600, "log10_per_second": {"r²SCAN+rVV10": 2.7, "HSE06-D3(BJ)": 2.8, "rev-vdW-DF2": 3.3, "RPBE": 3.2}, "spread_in_decades": 0.6}, {"celsius": 800, "log10_per_second": {"r²SCAN+rVV10": 4.6, "HSE06-D3(BJ)": 4.7, "rev-vdW-DF2": 5.1, "RPBE": 5.0}, "spread_in_decades": 0.5}, {"celsius": 1000, "log10_per_second": {"r²SCAN+rVV10": 5.9, "HSE06-D3(BJ)": 6.0, "rev-vdW-DF2": 6.3, "RPBE": 6.2}, "spread_in_decades": 0.4}]}]}, "notes": ["HSE06-D3(BJ)'s values are less sure, since the program warned of the surface before the step, the saddle, the path's end and the adsorbed complex (dispersion reference change)."], "states": {"about": "All of these are r²SCAN+rVV10's, unless a key names another method. An atom's number is its place in the cell, and a bonded neighbour is any atom within about 1.3 times the sum of the covalent radii, which at a saddle can be a mere contact. Energies count from the surface before the step, with any arriving gas far away. An imaginary wavenumber is from DFT's curvature along a direction that the optimiser's model gave, so its size is a lower limit. Stiff vibrations are the harmonic ones above 1300 cm⁻¹, of the atoms around the reacting bonds alone. Bader's charges are left out where their basins were doubtful, and on a slab with covalent bonds between like atoms, where their signs can mislead. Löwdin's are on another scale, and are too positive by the electrons that their orbitals miss, as their mean shows. A slab's gap and edges are those of the whole thin slab at its k-points, surface states and underside included, so they aren't the material's own. Those points omit Γ, so they can overstate even the slab's gap, and serve only to compare states. Where a molecule has no bound empty level, its LUMO is a state of its box. The dipole is the whole cell's, and is positive where its positive end is on top.", "in_order": [{"state": "the surface before the step", "is": "a minimum", "bonded_neighbours_Å": {"Si11": "Si12 2.33, Si27 2.33, Ge23 2.37", "Si12": "Si11 2.33, Si28 2.38, Si24 2.39"}, "loewdin_charges_e": {"Si11": 0.25, "Si12": -0.13, "mean of all atoms": 0.04}, "gap_eV": {"r²SCAN+rVV10": 0.59, "HSE06-D3(BJ)": 0.96}, "band_edges_from_the_vacuum_eV": {"r²SCAN+rVV10": {"highest_filled": -5.3, "lowest_empty": -4.71}, "HSE06-D3(BJ)": {"highest_filled": -5.45, "lowest_empty": -4.49}}, "dipole_e_Å": -0.29}, {"state": "the arriving gas", "is": "a molecule of PH₃", "lengths_Å": {"P145–H146": 1.42}, "stiff_vibrations_per_cm": [2395, 2403, 2405], "bonded_neighbours_Å": {"P145": "H146 1.42, H147 1.42, H148 1.42", "H146": "P145 1.42"}, "loewdin_charges_e": {"P145": 0.06, "H146": 0.04, "mean of all atoms": 0.05}, "homo_lumo_gap_eV": {"r²SCAN+rVV10": 6.77, "HSE06-D3(BJ)": 6.92}}, {"state": "the adsorbed complex", "is": "a minimum off the path, the lowest that was found with the gas whole, which may lie at another site", "energy_eV": -1.41, "lengths_Å": {"P145–H146": 1.41, "P145–Si8": 2.28, "P145–Si20": 3.62}, "stiff_vibrations_per_cm": [2328, 2453, 2467], "bonded_neighbours_Å": {"Si8": "P145 2.28, Si24 2.36, Si20 2.37, Ge7 2.52", "Si20": "Si35 2.34, Si8 2.37, Si36 2.38, Si4 2.40", "P145": "H147 1.41, H146 1.41, H148 1.42, Si8 2.28", "H146": "P145 1.41"}, "loewdin_charges_e": {"Si8": 0.09, "Si20": 0.03, "P145": 0.47, "H146": 0.08, "mean of all atoms": 0.04}, "gap_eV": {"r²SCAN+rVV10": 0.62, "HSE06-D3(BJ)": 1.0}, "dipole_e_Å": 0.21, "other_bonds_since_the_reactants": "Si8–P145 formed"}, {"state": "the path's start", "is": "a minimum", "energy_eV": -1.23, "lengths_Å": {"P145–Si11": 2.29, "H146–Si12": 4.06, "P145–H146": 1.41}}, {"state": "the saddle", "is": "a saddle", "energy_eV": -0.54, "lengths_Å": {"P145–Si11": 2.28, "H146–Si12": 2.05, "P145–H146": 1.57}, "angles_deg": {"H146–P145–Si11": 87, "P145–H146–Si12": 115}, "imaginary_wavenumber_per_cm": 916, "stiff_vibrations_per_cm": [1499, 2296, 2442], "bonded_neighbours_Å": {"Si11": "P145 2.28, Si27 2.34, Si12 2.42, Ge23 2.39", "Si12": "Si28 2.38, Si24 2.38, Si11 2.42", "P145": "H148 1.41, H147 1.43, H146 1.57, Si11 2.28", "H146": "P145 1.57"}, "loewdin_charges_e": {"Si11": 0.12, "Si12": -0.14, "P145": 0.28, "H146": 0.06, "mean of all atoms": 0.04}, "gap_eV": {"r²SCAN+rVV10": 0.63, "HSE06-D3(BJ)": 1.01}, "dipole_e_Å": 0.1}, {"state": "the path's end", "is": "a minimum", "energy_eV": -2.33, "lengths_Å": {"P145–Si11": 2.27, "H146–Si12": 1.49, "P145–H146": 3.79}, "stiff_vibrations_per_cm": [2163, 2346, 2359], "bonded_neighbours_Å": {"Si11": "P145 2.27, Si27 2.36, Si12 2.40, Ge23 2.40", "Si12": "H146 1.49, Si28 2.37, Si24 2.37, Si11 2.40", "P145": "H148 1.42, H147 1.42, Si11 2.27", "H146": "Si12 1.49"}, "loewdin_charges_e": {"Si11": 0.16, "Si12": 0.17, "P145": -0.01, "H146": -0.04, "mean of all atoms": 0.04}, "gap_eV": {"r²SCAN+rVV10": 0.63, "HSE06-D3(BJ)": 1.01}, "dipole_e_Å": -0.26}]}, "structures": {"about": "Positions in Å of the reacting groups and the atoms that hold them, with the vacuum along +z. The slab is periodic in its plane, so two bonded atoms may be printed a cell apart. The minima and saddles are r²SCAN+rVV10's.", "the path's start": "Si11 8.69 7.82 14.87; Si12 11.05 7.77 15.40; Ge23 7.90 5.75 13.92; Si24 11.53 5.93 13.93; Si27 7.95 9.81 13.86; Si28 11.54 9.58 13.90; P145 7.66 7.87 16.91; H146 7.90 6.77 17.75; H147 6.25 7.91 16.87; H148 7.97 8.96 17.75", "the saddle": "Si11 8.57 7.81 14.91; Si12 10.96 7.77 15.23; Ge23 7.88 5.73 13.93; Si24 11.54 5.89 13.89; Si27 7.93 9.82 13.89; Si28 11.56 9.63 13.88; P145 8.60 7.73 17.19; H146 10.13 7.40 17.07; H147 7.49 7.31 17.97; H148 8.72 9.07 17.61", "the path's end": "Si11 8.47 7.82 15.10; Si12 10.87 7.77 15.09; Ge23 7.90 5.79 13.94; Si24 11.53 5.84 13.87; Si27 7.94 9.77 13.89; Si28 11.54 9.66 13.85; P145 7.74 7.70 17.25; H146 11.45 7.78 16.46; H147 6.37 7.78 16.88; H148 7.86 9.10 17.48"}, "run_times": ["relaxations with the learned potential PET-MAD and D3(BJ) (144 atoms): 56 s on 8 vCPUs (AMD EPYC).", "r²SCAN+rVV10 relaxation in our DFT code, with the learned potential PET-MAD choosing the steps, 7 runs (144 to 148 atoms): 93 to 241 s each on 16 vCPUs (AMD EPYC, Intel Xeon).", "r²SCAN+rVV10 single point in our DFT code, with a search for lower electronic states, 10 runs (144 to 148 atoms): 199 to 342 s each on 16 vCPUs (AMD EPYC, Intel Xeon).", "search for the step's paths with the learned potential PET-MAD and D3(BJ), 2 runs (148 to 162 atoms): 1,814 to 2,847 s each on 16 vCPUs (AMD EPYC, Intel Xeon).", "r²SCAN+rVV10 relaxation of a molecule in our DFT code, with the learned potential PET-MAD choosing the steps, 2 runs (4 atoms): 12 to 22 s each on 8 vCPUs (AMD EPYC).", "r²SCAN+rVV10 single point of a molecule in our DFT code, with a search for lower electronic states (4 atoms): 16 s on 8 vCPUs (AMD EPYC).", "r²SCAN+rVV10 search for saddles and their ends in our DFT code, with the learned potential PET-MAD choosing the steps (148 atoms): 1,343 s on 16 vCPUs (AMD EPYC).", "rev-vdW-DF2 single point of a molecule in our DFT code, with a search for lower electronic states (4 atoms): 9 s on 8 vCPUs (AMD EPYC).", "RPBE single point of a molecule in our DFT code, with a search for lower electronic states (4 atoms): 6 s on 8 vCPUs (AMD EPYC).", "HSE06-D3(BJ) single point of a molecule in our DFT code, with a search for lower electronic states (4 atoms): 10 s on 8 vCPUs (AMD EPYC).", "rev-vdW-DF2 single point in our DFT code, with a search for lower electronic states (144 atoms): 102 s on 16 vCPUs (AMD EPYC).", "RPBE single point in our DFT code, with a search for lower electronic states (144 atoms): 96 s on 16 vCPUs (AMD EPYC).", "HSE06-D3(BJ) single point in our DFT code, with a search for lower electronic states (144 atoms): 23 s on one H200.", "rev-vdW-DF2 single points on 3 structures in our DFT code, with a search for lower electronic states (148 atoms): 356 s on 16 vCPUs (AMD EPYC).", "RPBE single points on 3 structures in our DFT code, with a search for lower electronic states (148 atoms): 277 s on 16 vCPUs (AMD EPYC).", "HSE06-D3(BJ) single points on 3 structures in our DFT code, with a search for lower electronic states (148 atoms): 73 s on one H200.", "r²SCAN+rVV10 force constants by finite differences in our DFT code, 4 runs (144 to 148 atoms): 718 to 1,263 s each on 16 vCPUs (AMD EPYC).", "r²SCAN+rVV10 force constants by finite differences in our DFT code (4 atoms): 36 s on 8 vCPUs (AMD EPYC)."]}